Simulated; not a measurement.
{"formula": "LaSnGe", "space_group": "Cmcm", "property": "Bader charges", "method": {"name": "r²SCAN, with Bader's analysis of the density", "program": "our DFT code", "known_error": "In our tests on over 100 crystals, our DFT code's and VASP's mean charges of an element differed by 0.01 e in the median, and by about 0.3 e at most, in perchlorates, where our DFT code's match a calculation with all the electrons."}, "notes": ["A Bader charge is not an oxidation state: in a salt it's usually smaller, and in an alloy it also counts how the atoms share the space.", "Our own script averages the atoms' charges, and gives any maximum of the density on a bond between two like atoms of a non-metal or metalloid to those atoms.", "Electrons between the atoms, as in an electride, count as an atom's unless the density has a maximum there.", "The values leave out spin–orbit coupling."], "values": {"mean_charges_e": {"La": 1.45, "Sn": -0.51, "Ge": -0.94}, "mean_basin_volumes_Å3": {"La": 24.0, "Sn": 31.6, "Ge": 27.0}}, "structure": {"cell": {"a": 4.368, "b": 18.488, "c": 4.092}, "sites": [["La", "4c", 0, 0.0988, 0.25], ["Sn", "4c", 0, 0.7385, 0.25], ["Ge", "4c", 0, 0.4583, 0.25]], "relaxed_in": "r²SCAN", "starting_structure": "a calculated one from the Alexandria database"}, "ground_state": {"method": "r²SCAN", "program": "our DFT code", "energy_above_hull_meV_per_atom": 20, "magnetic_order": "none"}, "run_times": {"this_property": ["Our DFT code, r²SCAN single point with Bader charges (6 atoms, 540 k-points): 26 s on 4 vCPUs (AMD EPYC)."]}}